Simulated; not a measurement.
{"formula": "In3AlSb4", "space_group": "P-43m", "property": "Seebeck coefficient against doping and temperature", "of": {"carriers": "holes"}, "method": {"name": "Boltzmann equation at a constant relaxation time, on r²SCAN's bands with spin–orbit coupling and without rVV10", "program": "The DFT code and BoltzTraP2 26.3.1", "known_error": "In our tests on 18 doped crystals with gaps under 1 eV in r²SCAN, it missed 76 measured coefficients by 24 μV/K in the median, and nine in ten by under 100."}, "notes": ["BoltzTraP2 interpolated the bands from 79 k-points that symmetry leaves distinct, and misses further points near the edges by about 2 meV.", "The undoped values hang on the gap, and the coefficient above all on the assumption that electrons and holes have the same relaxation time. At 300 K they hold only for a perfect crystal, since a real one's defects can outnumber so few carriers.", "Each mass is that of one parabolic band with as many holes and the same conductivity or Seebeck coefficient. Those are of the holes alone, and count the undoped crystal's own among them.", "While one sign of carrier conducts, the coefficient depends on how the relaxation time changes with energy, and not on its length. The second set of values has scattering in proportion to the density of states, which in doped crystals missed measurements by more, nearly always falling short, and sometimes had the wrong sign.", "Doping only moves the Fermi level in the static crystal's bands, which is crude at 10²¹ per cm³. Phonon drag and polarons are left out, and whether the crystal can be so doped or so heated isn't calculated.", "The remaining notes are on the crystal's structure and ground state.", "Without spin–orbit coupling, a narrow gap in r²SCAN+rVV10 of a compound of Sb, Te, Hg or Tl can be too wide as well as too narrow.", "With spin–orbit coupling a gap in r²SCAN+rVV10 is usually too narrow, so it needn't be nearer the real one than the gap without."], "caution": "Some of these results are doubtful; see the notes after them.", "values": {"net_doping_per_cm3": [1e+18, 1e+19, 1e+20, 1e+21], "seebeck_coefficient_microvolt_per_K": {"300 K": [421, 230, 82, 29], "600 K": [436, 322, 149, 57], "900 K": [-46, 347, 202, 85]}, "seebeck_coefficient_with_scattering_by_density_of_states_microvolt_per_K": {"300 K": [367, 180, 46, 8], "600 K": [-312, 222, 93, 18], "900 K": [-231, -153, 121, 29]}, "conductivity_over_relaxation_time_1e18_per_ohm_m_s": {"300 K": [0.074, 0.73, 6.8, 52], "600 K": [0.075, 0.69, 6.5, 52], "900 K": [0.27, 0.68, 6.2, 51]}, "undoped_seebeck_coefficient_microvolt_per_K": {"300 K": -513, "600 K": -250, "900 K": -186}, "undoped_seebeck_coefficient_with_scattering_by_density_of_states_microvolt_per_K": {"300 K": -618, "600 K": -292, "900 K": -196}, "undoped_conductivity_over_relaxation_time_1e18_per_ohm_m_s": {"300 K": 0.00055, "600 K": 0.06, "900 K": 0.34}, "undoped_carriers_of_each_sign_per_cm3": {"300 K": 720000000000000.0, "600 K": 1e+17, "900 K": 8.9e+17}, "fermi_level_below_the_valence_band_top_eV": {"300 K": [-0.06, 0.01, 0.12, 0.46], "600 K": [-0.18, -0.06, 0.1, 0.45], "900 K": [-0.29, -0.14, 0.07, 0.44]}, "conductivity_mass_in_electron_masses": {"300 K": [0.38, 0.38, 0.42, 0.54], "600 K": [0.41, 0.41, 0.43, 0.55], "900 K": [0.44, 0.44, 0.46, 0.55]}, "seebeck_mass_in_electron_masses": {"300 K": [0.57, 0.57, 0.62, 0.96], "600 K": [0.61, 0.61, 0.65, 0.97], "900 K": [0.66, 0.67, 0.7, 0.99]}, "highest_power_factor_over_relaxation_time_1e10_W_per_m_K2_s": {"300 K": 4.8, "600 K": 17, "900 K": 37}, "doping_at_that_power_factor_per_cm3": {"300 K": 4e+19, "600 K": 1e+21, "900 K": 1e+21}, "seebeck_coefficient_at_that_power_factor_microvolt_per_K": {"300 K": 128, "600 K": 57, "900 K": 85}, "with_a_coefficient_of_at_least_100_microvolt_per_K": {"highest_power_factor_over_relaxation_time_1e10_W_per_m_K2_s": {"600 K": 15, "900 K": 34}, "doping_at_that_power_factor_per_cm3": {"600 K": 2e+20, "900 K": 6e+20}, "seebeck_coefficient_at_that_power_factor_microvolt_per_K": {"600 K": 101, "900 K": 100}}, "gap_of_these_bands_eV": 0.39}, "structure": {"cell": {"a": 6.427}, "sites": [["In", "3c", 0, 0.5, 0.5], ["Al", "1a", 0, 0, 0], ["Sb", "4e", 0.2415, 0.2415, 0.2415]], "relaxed_in": "r²SCAN+rVV10", "starting_structure": "an ordered model of a disordered alloy, made by putting other elements into a structure from the Materials Project or the Crystallography Open Database and relaxing it with the learned potential PET-OMat"}, "ground_state": {"method": "r²SCAN+rVV10", "program": "dft", "energy_above_hull_meV_per_atom": 6, "magnetic_order": "none"}, "notes_on_the_results": {"notes": ["The undoped crystal's own electrons and holes change the coefficient by 10 μV/K or more up to 10¹⁸ per cm³ at 600 K and up to 10¹⁹ at 900 K, and the second set's often at heavier doping and lower temperature too. Those values, of which some even have their sign reversed, hang on the gap, and on giving electrons and holes the same relaxation time. r²SCAN usually makes a gap too narrow. HSE06 gives these bands a gap of 0.60 eV.", "The bands have a gap of 0.39 eV, against a gap of 0.61 eV without spin–orbit coupling.", "Within 0.3 eV of their top, the valence bands have maxima at Γ (one valley, shared by 2 bands).", "The highest power factor is sought among the dopings of 10¹⁷ to 10²¹ per cm³ that give the coefficient the carriers' own sign, and leave the Fermi level within 0.5 eV of the gap. At 600 and 900 K it is still rising at one of those limits. At 600 and 900 K its coefficient is under 100 μV/K in size, so the carriers' own conduction of heat would leave a poor thermoelectric.", "The remaining notes are on the crystal's structure and ground state.", "Another structure of this formula, one built by analogy with a form of In₃GaSb₄, in space group I-42m, lies 5 meV per atom below the crystal."]}, "run_times": {"this_property": ["r²SCAN single point, 2 runs (8 atoms): 11 s (32 k-points) and 18 s (128 k-points) on 4 vCPUs (Intel Xeon).", "r²SCAN single point with band energies, 2 runs (8 atoms, 5×5×5 k-mesh): 15 s (bands at 14 k-points) and 20 s (bands at 36 k-points) on 4 vCPUs (Intel Xeon).", "r²SCAN+SOC single point with band energies, 4 runs (8 atoms, 5×5×5 k-mesh): from 13 s (bands at 14 k-points) to 24 s (bands at 50 k-points) on 16 vCPUs (AMD EPYC), summing to 66 s.", "BoltzTraP2, band interpolation and Boltzmann transport (8 atoms, 20 bands, 79 irreducible k-points): 7 s on 4 vCPUs (AMD EPYC).", "BoltzTraP2, band interpolation and search for valleys (8 atoms, 20 bands, 79 irreducible k-points): 7 s on 4 vCPUs (AMD EPYC).", "Together these used 23 vCPU-minutes."]}}